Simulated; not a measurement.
{"formula": "Ba2IrO4", "space_group": "P2_1/c", "property": "relaxed structure and formation energy", "method": {"name": "r²SCAN", "program": "dft", "known_error": "On oxides and halides in our tests, it missed measured formation enthalpies by 0.07 eV per atom and volumes by 1% on average. Its competing phases and elements may have used any of our builds. Put on one zero, their energies agreed within 0.13 meV per atom in nine of ten, but about one magnetic run in fifty ended in another state."}, "notes": ["A learned potential took the relaxation's first steps, and DFT finished it. No distortion of lower symmetry was looked for, except any that an order of spins or orbitals brings, so the crystal may be unstable against one.", "The values with spin–orbit coupling rest on a further run, with no atom moved and the spins started along c. All the others leave it out.", "The hull is built from a list of measured and predicted phases of these elements, in the same method. Most of those were relaxed by a learned potential and then loosely by DFT, which in a few left the potential's cell as it was.", "In our tests the cohesive energies of 22 transition metals missed by 0.4 eV per atom on average, and a compound carries its elements' errors in proportion.", "A label such as Ba1 counts that element's sites, in the structure's order.", "The formation energy is relative to bcc Ba, fcc Ir and O₂ molecules.", "Its gap is called direct or indirect in the zone of the magnetic cell, which is twice as large as the crystal's primitive cell and folds its bands.", "With spin–orbit coupling a gap in r²SCAN is usually too narrow, so it needn't be nearer the real one than the gap without.", "The magnetic orders were compared without spin–orbit coupling, which is strong on Ir, and can change which is lowest.", "r²SCAN can choose the wrong magnetic order, or give one to a crystal that really has none."], "caution": "Some of these results are doubtful; see the notes after them.", "structure": {"cell": {"a": 6.576, "b": 7.483, "c": 11.826, "beta": 118.47}, "sites": [["Ba", "4e", 0.0013, 0.0411, 0.2798], ["Ba", "4e", 0.3529, 0.6757, 0.5816], ["Ir", "4e", 0.3328, 0.1953, 0.5868], ["O", "4e", 0.0631, 0.2424, 0.0981], ["O", "4e", 0.2485, 0.1524, 0.938], ["O", "4e", 0.3493, 0.6931, 0.8716], ["O", "4e", 0.3775, 0.5026, 0.1951]], "relaxed_in": "r²SCAN", "before_relaxation": {"source": "a guess, made by putting other elements into another crystal's structure, and relaxing or resizing it with learned potentials", "space_group": "P2_1/c", "cell": {"a": 6.3, "b": 7.669, "c": 11.781, "beta": 118.83}, "sites": [["Ba", "4e", 0.0104, 0.0357, 0.2874], ["Ba", "4e", 0.3487, 0.6478, 0.5894], ["Ir", "4e", 0.3312, 0.1887, 0.5792], ["O", "4e", 0.0874, 0.2298, 0.1084], ["O", "4e", 0.2332, 0.1445, 0.9295], ["O", "4e", 0.348, 0.7143, 0.8766], ["O", "4e", 0.3802, 0.5157, 0.1848]]}}, "values": {"formation_energy_eV_per_atom": -2.073, "energy_above_hull_meV_per_atom": 67, "cohesive_energy_eV_per_atom": 5.3, "band_gap_eV": 1.05, "gap_is_direct": true, "least_direct_gap_eV": 1.05, "density_g_per_cm3": 6.89, "volume_Å3_per_atom": 18.27, "magnetic_order": "antiferromagnetic", "kind_of_order_is_decided_in_this_method": true, "net_moment_μB_per_formula_unit": 0.0, "formation_energy_with_spin_orbit_eV_per_atom": -2.077, "band_gap_with_spin_orbit_eV": 0.94, "dimensions_of_bonding": 3, "is_polar": false, "nearest_neighbours_Å": {"Ir–O": 1.89, "Ba–O": 2.59}, "neighbours": {"Ba1": "7 O at 2.66 to 2.92 Å", "Ba2": "6 O at 2.59 to 2.88 Å [1 more O at 3.44 Å]", "Ir": "4 O at 1.89 to 1.94 Å [IrO₄, with angles of 90 to 164°]", "O1, O3 and O4": "1 Ir at 1.89 to 1.91 Å and 3 Ba at 2.59 to 2.92 Å", "O2": "1 Ir at 1.94 Å and 4 Ba at 2.72 to 2.92 Å"}, "shortest_distances_of_other_pairs_Å": {"Ba–Ir": 3.42, "Ba–Ba": 3.81}, "lowest_mixture_of_other_formulas": [{"formula": "Ba5Ir2O9", "space_group": "P321", "share_of_atoms": 0.653, "formation_energy_eV_per_atom": -2.23, "structure_is_by_analogy": true}, {"formula": "Ba4Ir3O10", "space_group": "Cmce", "share_of_atoms": 0.347, "formation_energy_eV_per_atom": -1.971, "structure_is_from": "the Materials Project"}], "energy_above_that_mixture_meV_per_atom": 67}, "measured": ["Measured on Ba2IrO4 (I4/mmm): band gap 0.11 eV (film, 295 K, optical absorption edge)."], "notes_on_the_results": {"notes": ["Through its 7 O, Ba1 shares faces with 3 Ba, edges with 2 Ba and 1 Ir, and corners with 3 Ba and 5 Ir. Through its 6 O, Ba2 shares a face with 1 Ba, edges with 3 Ba and 1 Ir, and corners with 5 Ba (Ba–O–Ba 97 to 162°) and 4 Ir. Through its 4 O, Ir shares edges with 2 Ba, and corners with 9 Ba.", "Another structure of this formula, one built by analogy with a form of Sr₂IrO₄, in space group I4_1/acd, lies 55 meV per atom below the crystal. That structure has a formation energy of −2.128 eV per atom and 15.4 Å³ per atom, and is listed with 28 atoms in its primitive cell. On its own mesh of k-points, that structure's gap is zero in r²SCAN (a full calculation may find another magnetic order, and a gap that differs by about 1 eV).", "Another structure of this formula, one from the Materials Project in space group I4/mmm, lies 53 meV per atom below the crystal.", "Its band edges weren't searched for again with spin–orbit coupling, so its gap with that may be too wide.", "Without a U, the gap in r²SCAN of a compound with moments on an open d shell can be several times too narrow."]}, "run_times": {"relaxation_and_ground_state": ["The learned potential PET-MAD, first guess at the structure, which DFT may not use (28 atoms): 18 s on 4 vCPUs (AMD EPYC).", "r²SCAN single point, 21 runs: from 8 s (28 atoms, 40 k-points, light settings) to 59 s (56 atoms, 45 k-points, spin-polarised) on 16 vCPUs (AMD EPYC), summing to 8.2 min.", "r²SCAN relaxation, 2 runs (28 atoms, 80 k-points, spin-polarised): 55 s (7 steps) and 3.4 min (20 steps) on 16 vCPUs (AMD EPYC).", "r²SCAN single point with band energies, 3 runs (56 atoms, spin-polarised): from 38 s (8 k-points, bands at 13 k-points) to 3.2 min (45 k-points, bands at 59 k-points) on 16 vCPUs (AMD EPYC), summing to 6.5 min.", "r²SCAN+SOC single point with band energies (56 atoms, 8 k-points, bands at 13 k-points): 2.5 min on 16 vCPUs (AMD EPYC).", "Together these used 5.8 vCPU-hours."]}}